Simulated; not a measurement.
{"formula": "GaSb", "space_group": "P6_3mc", "property": "point defect", "of": {"defect": "N on Sb's site"}, "method": {"name": "r²SCAN+rVV10 supercell at one k-point, searched from several starting structures in PBEsol, corrected for its size, and set against HSE06's band edges", "program": "VASP 6.6.1, with our DFT code for the band edges and the permittivity, and pydefect 0.10.1 for the correction"}, "notes": ["N₂ is taken as no richer than at 1000 K and 1 bar, and all else is at 0 K.", "An electron that might trap itself beside it wasn't sought. Only the nearest neighbours are listed, so longer bonds may be left out.", "The remaining notes are on the crystal's structure and ground state.", "The ground state's two gaps alone don't show whether spin–orbit coupling has inverted the bands.", "With spin–orbit coupling a gap in r²SCAN+rVV10 is usually too narrow, unless the bands are inverted, so it needn't be nearer the real one than the gap without."], "caution": "Some of these results are doubtful; see the notes after them.", "structure": {"cell": {"a": 4.301, "c": 7.094}, "sites": [["Ga", "2b", "1/3", "2/3", 0], ["Sb", "2b", "1/3", "2/3", 0.3737]], "relaxed_in": "r²SCAN+rVV10", "starting_structure": "a calculated one from the Materials Project"}, "values": {"host_band_gap_eV": 0.74, "stable_charges": [0], "transition_levels": [], "formation_energy_with_fermi_level_at_valence_band_top_eV": {"0": 2.45}, "formation_energy_with_fermi_level_in_mid_gap_eV": 2.45, "growth_for_these_energies": {"favours_the_defect": "most", "chemical_potentials_from_elements_at_0_K_eV": {"N": -1.04, "Sb": 0.0}, "in_equilibrium_with": ["solid GaN from the Materials Project"]}}, "ground_state": {"method": "r²SCAN+rVV10", "program": "our DFT code", "energy_above_hull_meV_per_atom": 12, "magnetic_order": "none"}, "notes_on_the_results": {"notes": ["Charges from +2 to −2 were calculated, in a supercell of 48 atoms whose images lie 11.2 Å apart. There, at one mean-value k-point, away from Γ, VASP relaxed 18 defect structures with PBEsol, and then, with r²SCAN+rVV10, the best at each charge that the defect held. A relaxation stops, often at its first step in the second functional, once it is predicted to gain under 4 meV more in the first or 8 meV in the second, and that gain is counted. One that runs out of steps may have up to 50 meV left. The size correction (after Kumagai and Oba) uses a static permittivity of 14.8 to 15.3 by axis. Across a direct gap of only 0.45 eV that permittivity may be too large, and so the correction too small.", "Aligned by the mean electrostatic potential, HSE06's valence-band top lies 0.13 eV below r²SCAN+rVV10's, and its conduction-band bottom 0.20 eV above r²SCAN+rVV10's, whose gap is 0.41 eV with the supercell's settings. These values leave out spin–orbit coupling, which narrows the ground state's gap by 0.23 eV. Unless it is said below, a deep level stays put while those edges move, so its depth changes by that edge's shift.", "The defect is neutral at every Fermi level, with no level in the gap. No negative state was found to be stable in the gap (though the crossing (0/−1) lies only 0.11 eV inside the conduction band).", "At a charge of 0, it has 4 Ga at 2.09 Å, where Sb had 4 Ga at 2.64 Å.", "These numbers aren't settled, and are only for information. With the Fermi level at the valence-band top, the formation energy came out at 3.30 eV at a charge of −1 and 4.36 eV at −2.", "With the Fermi level at the valence-band top, the formation energy is 5.53 eV at a charge of +2. By these runs that charge is never stable, and in a larger cell the defect may not keep it.", "The remaining notes are on the crystal's structure and ground state.", "The crystal lies 12 meV per atom above another structure of this formula, one from the Materials Project in space group F-43m.", "In r²SCAN+rVV10, a gap as narrow as this crystal's is often half the real one, or less."], "on_the_method": {"known_error": "This sort of defect wasn't checked systematically, but donors' levels deeper than 0.1 eV were 0.4 eV from measured ones on average, and anion vacancies' 0.6 eV; formation energies were 0.5 eV off for Schottky and Frenkel pairs, nearly all in halides, and a like calculation of neutral oxygen vacancies was 0.8 eV off."}}, "run_times": {"this_property": ["Our DFT code, r²SCAN single point, 2 runs (4 atoms): 6 s (108 k-points) and 9 s (486 k-points) on 4 vCPUs.", "Our DFT code, r²SCAN single point with band energies, 2 runs (4 atoms, 245 k-points): 7 s (bands at 15 k-points) and 12 s (bands at 112 k-points) on 4 vCPUs (Intel Xeon).", "Our DFT code, HSE06 single point with band energies (4 atoms, 196 k-points, bands at 2 k-points): 27 s on 16 vCPUs (AMD EPYC).", "Our DFT code, r²SCAN single point with band energies (4 atoms, 196 k-points, bands at 4 k-points): 6 s on 4 vCPUs (AMD EPYC).", "Our DFT code, r²SCAN DFPT Γ-point phonons, permittivity and Born charges with their ground state (4 atoms, 486 k-points, 1,568-point k-mesh for the density and further k-points of its own for the field's response): 68 s on 16 vCPUs (AMD EPYC).", "pydefect, finite-size charge corrections, 17 runs: 2 to 3 s each on 4 vCPUs, summing to 36 s.", "Its runs, timed or not, include those on the perfect crystal, and any on an element, but not those behind its hull of competing phases."]}}